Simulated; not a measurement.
{"step": "CHCHC* → CCHC* + H*", "covered_by": "N*, 4 in the cell, or 4.0 a nm²", "face": "Rh(111)", "about": "Part of a network of reactions for the thermal atomic layer deposition of Rh on itself. The slab was cut from the crystal at rev-vdW-DF2's lattice (a = 3.811 Å), and is 6.6 Å thick, with its lowest 50% of atoms held. In rev-vdW-DF2's tests of this slab with Cl, CO and an adatom, a finer k-mesh than the energies' moved an energy of adsorption by up to 0.01 eV (0.6%), a wider cell (where the site was the same) by 0.04 eV (2.1%), and more held layers by 0.06 eV (3.0%), where the percentages are of those energies' mean size. The clean slab has no moment in rev-vdW-DF2, but r²SCAN+rVV10 has a magnetic state that is 3 meV an atom lower, which isn't used.", "method": "Plane-wave PAW DFT in our DFT code. rev-vdW-DF2 made the structures and vibrations, from starts that learned potentials proposed, and r²SCAN+rVV10, optB88-vdW and RPBE are single points on those structures. optB88-vdW is close kin to rev-vdW-DF2, so their agreement shows little. RPBE has no dispersion, so it binds large fragments too weakly, to the slab and to each other. A star marks what is adsorbed. Energies are electronic, with no zero-point energy unless they say so. PET-MAD ran with D3 dispersion. The slab is Rh64, with its lowest 32 atoms held, in a cell of 1.01 nm² by 22.5 Å, with a dipole correction. Its k-mesh is 2×2 shifted for structures and 3×3 shifted for energies, which are extrapolated from a Gaussian smearing of 0.2 eV. Each energy had a search for lower electronic states. rev-vdW-DF2's also tested for a magnet, and the other methods have spin only where it found one. In a bond or a structure the slab's atoms are marked (s) and the layer's (l), and z is from the slab's highest atom under the layer alone. Atoms count as bonded within 1.22 times the sum of their covalent radii plus 0.1 Å, and hollows of different stacking aren't told apart. Wavenumbers are with the slab held still, so by the reduced mass the stretch of a bond to one of its atoms is too low, by up to about half where that atom is much the lighter. The layer is held still too, so the stretch of a heavy atom's bond to one of its light atoms can be several times too low. The layer's copies are spectators, and whatever the equation names is added to them. Every structure has that same count, which stay whole on the slab but are arranged anew, and its energy is taken against the layer alone, as its own search arranged it, which needn't be the lowest way. What is added can squeeze the spectators into the rest of a small cell, which can cost more than on a wide face at this coverage. Only a metal atom that is added, bare or in a complex, may bond to spectators, and not if one of its ligands is their like. Any other bond to one counts as another species, and so as another step. Whether such a layer would form, or last at a process's temperature, isn't tested here. Each reactant and product is at its lowest found, in a cell of its own with the whole layer.", "the_layer_alone_in_rev-vdW-DF2": {"copies_by_their_bonds": {"N to 3 Rh": 4}}, "search": "The learned potential PET-MAD began 18 scans and 40 guesses with the bonds half made, tried tops in 64 further arrangements of the spectators, and refined the lowest. DFT tried 3 of its lowest paths, and a lower one may exist. Moves between sites, of the spectators too, are taken to be faster than the step.", "known_errors": ["Against 15 barriers of small molecules on Ru, Rh, Ir and NiAl, derived from measurements (three are those of functionals that match molecular beams, one of them RPBE), the mean absolute error was 0.41 eV (46% of the mean size) in rev-vdW-DF2, 0.50 (55%) in r²SCAN+rVV10, 0.35 (39%) in optB88-vdW and 0.16 (18%) in RPBE. On average rev-vdW-DF2 put the 7 from the gas 0.56 eV (77%) too low, the 5 splittings on the surface 0.29 eV (31%) too low and the 3 recombinations 0.28 eV (22%) too high. In rev-vdW-DF2, 29 differences between them of over 0.2 eV (0.87 on average) were 58% off, and 86% had the right sign. So rev-vdW-DF2 missed our pass mark (0.2 eV and 25%, with differences under 50% off and 85% right in sign). RPBE met it. Trends between faces are barely tested. No measured case had a halogen, a precursor or a large ligand, or was on Mo or a silicide.", "That check is of clean faces. Among spectators only two values were checked, water's binding among O on Ru and CO's barrier to burning among O on Rh (with 0.44 of a layer, against the measured 0.5), and the mean absolute error was 0.18 eV (20% of the mean size) in rev-vdW-DF2, 0.33 (37%) in r²SCAN+rVV10, 0.18 (21%) in optB88-vdW and 0.27 (30%) in RPBE. These are too few for a pass.", "A lower arrangement may exist. A fragment that is no step's reactant has seldom had such a start.", "Of 161 random states and tops on covered faces, a search twice as long from another seed found one lower by over 0.1 eV for 29 (18%), by 1.12 eV at most, and only a higher one for 25. It found one for 1 of the 2 that had none.", "In 14 random cases with no spin in the narrower cells, VASP's r²SCAN+rVV10 gave the saddles' heights over their two ends within 0.008 eV of this program's on average (1.0% of their mean size), and 0.04 eV at worst."], "outcome": "The top is a saddle that was converged on DFT's forces, with a negative curvature along its mode. DFT relaxations from its two sides gave the structures before and after it. Those could stop at 0.05 eV/Å, so either may be a shelf and no true minimum.", "top_above_the_reactants_eV": {"covered": {"rev-vdW-DF2": 0.9, "r²SCAN+rVV10": 0.92, "optB88-vdW": 0.97, "RPBE": 0.96, "range": "0.07 eV, 7% of their mean size (0.07 eV without RPBE)"}, "clean": {"rev-vdW-DF2": 0.75, "r²SCAN+rVV10": 0.75, "optB88-vdW": 0.84, "RPBE": 0.81}}, "top_above_the_products_eV": {"covered": {"rev-vdW-DF2": 0.37, "r²SCAN+rVV10": 0.4, "optB88-vdW": 0.38, "RPBE": 0.39, "range": "0.03 eV, 8% of their mean size (0.03 eV without RPBE)"}, "clean": {"rev-vdW-DF2": 0.52, "r²SCAN+rVV10": 0.57, "optB88-vdW": 0.52, "RPBE": 0.52}}, "reaction_energy_eV": {"covered": {"rev-vdW-DF2": 0.53, "r²SCAN+rVV10": 0.52, "optB88-vdW": 0.6, "RPBE": 0.57, "range": "0.08 eV, 14% of their mean size (0.08 eV without RPBE)", "signs": "agree"}, "clean": {"rev-vdW-DF2": 0.23, "r²SCAN+rVV10": 0.19, "optB88-vdW": 0.32, "RPBE": 0.29}}, "rise_of_the_top_from_the_clean_face_eV": {"rev-vdW-DF2": 0.54, "r²SCAN+rVV10": 0.59, "optB88-vdW": 0.5, "RPBE": 0.49, "range": "0.10 eV, 19% of their mean size (0.09 eV without RPBE)", "signs": "agree"}, "rates": {"about": "By transition-state theory, at kT/h over the highest in free energy of the top and the two sides, with no tunnelling, diffusion or count of equivalent paths. Where two fragments meet, a constant is per site, and is to be multiplied by both coverages. The adsorbate's atoms vibrate harmonically on a rigid slab, with imaginary modes and those under 50 cm⁻¹ raised to that, which understates the entropy of what is loosely bound. They leave out the layer's own vibrations and the entropy of its arrangements.", "°C": [200, 300, 400], "forward": {"rev-vdW-DF2_zero_point_change_to_the_top_eV": -0.15, "rev-vdW-DF2_prefactor_over_the_top_at_300_°C_per_s": "7.3e+12", "log10_rate_constant_per_s": {"rev-vdW-DF2": [4.7, 6.2, 7.3], "r²SCAN+rVV10": [4.6, 6.1, 7.2], "optB88-vdW": [4.0, 5.6, 6.7], "RPBE": [4.2, 5.7, 6.9], "range": [0.7, 0.6, 0.6], "range_without_RPBE": [0.7, 0.6, 0.6]}}, "backward": {"rev-vdW-DF2_zero_point_change_to_the_top_eV": -0.02, "rev-vdW-DF2_prefactor_over_the_top_at_300_°C_per_s": "1.2e+13", "log10_rate_constant_per_s": {"rev-vdW-DF2": [9.3, 10.0, 10.5], "r²SCAN+rVV10": [9.0, 9.8, 10.3], "optB88-vdW": [9.2, 10.0, 10.5], "RPBE": [9.1, 9.9, 10.4], "range": [0.3, 0.2, 0.2], "range_without_RPBE": [0.3, 0.2, 0.2]}}}, "in_rev-vdW-DF2": {"apart": {"CHCHC*": "C to 3 Rh; C to 1 Rh; C to 2 Rh", "CCHC*": "C to 3 Rh (×2); C to 1 Rh", "H*": "H to 3 Rh"}, "along_the_path": {"before": {"eV_against_the_top_on_the_structures_mesh": -0.75, "parting_C4–H5_Å": 1.1, "bonded": "C to 3 Rh; C to 1 Rh; C to 2 Rh"}, "top": {"eV_against_the_top_on_the_structures_mesh": 0.0, "parting_C4–H5_Å": 1.65, "bonded": "C to 3 Rh (×2); C to 1 Rh; H to 1 Rh"}, "after": {"eV_against_the_top_on_the_structures_mesh": -0.38, "parting_C4–H5_Å": 3.14, "bonded": "C to 3 Rh (×2); C to 1 Rh; H to 3 Rh"}}, "at_the_top": {"bonds_to_the_slab_Å": {"C1–Rh(s)": [1.94, 2.02, 2.06], "C2–Rh(s)": [2.17], "C4–Rh(s)": [1.96, 2.04, 2.09], "H5–Rh(s)": [1.63]}, "own_bonds_Å": {"C1–C2": 1.45, "C2–H3": 1.09, "C2–C4": 1.45}, "bader_charge_e": -0.51, "bader_charges_e": {"C1": -0.3, "C2": -0.03, "H3": 0.1, "C4": -0.29, "H5": 0.02}, "work_function_eV": {"the_layer_alone": 5.8, "with_it": 5.45}, "wavenumbers_cm-1": "799i 303 318 401 435 458 497 538 636 812 1061 1145 1193 1831 3052", "to_the_nearest_spectators_Å": ["C1–N(l) 3.46", "H5–N(l) 4.08", "C1–N(l) 4.58"], "structure_Å": "C1 0.00 0.00 1.28; C2 1.20 -0.43 1.97; H3 1.20 -1.14 2.80; C4 2.38 0.00 1.25; H5 3.73 -0.80 1.76; Rh(s) -1.52 -0.89 0.29; Rh(s) -0.20 1.43 -0.02; Rh(s) 1.15 -0.99 -0.12; Rh(s) 2.51 1.48 -0.02; Rh(s) 3.84 -0.90 0.14; N(l) -2.99 -1.73 1.23; N(l) 6.55 2.07 1.08; N(l) -0.21 4.57 1.03"}}, "run_times": ["a search for a fragment's layers with the learned potential PET-MAD (84 atoms): 974 s on 16 vCPUs (AMD EPYC).", "anneals by molecular dynamics, and relaxations with a learned potential, and not DFT (68 atoms): 95 s on one shared H100.", "relaxations with a learned potential, and not DFT (68 atoms): 1 s on one shared H100.", "rev-vdW-DF2 relaxation of a slab in our DFT code, 5 runs (68 atoms): 28 to 49 s each on 16 vCPUs (AMD EPYC).", "rev-vdW-DF2 single point on a slab in our DFT code, with a search for lower electronic states, 3 runs (68 to 73 atoms): 59 to 247 s each on 16 vCPUs (AMD EPYC, Intel Xeon).", "a search for a fragment's poses with the learned potential PET-MAD (69 atoms): 176 s on 16 vCPUs (AMD EPYC).", "a search for a step's saddles with the learned potential PET-MAD, 2 runs (69 to 73 atoms): 379 to 961 s each on 16 vCPUs (AMD EPYC).", "a search for a fragment's poses among spectators with the learned potential PET-MAD (73 atoms): 225 s on 16 vCPUs (Intel Xeon).", "rev-vdW-DF2 search for a saddle and its ends in our DFT code, with the learned potential PET-MAD choosing the steps (73 atoms): 1,333 s on 16 vCPUs (Intel Xeon).", "r²SCAN+rVV10 single point on a slab in our DFT code, with a search for lower electronic states, 2 runs (68 to 73 atoms): 112 to 459 s each on 16 vCPUs (AMD EPYC, Intel Xeon).", "optB88-vdW single point on a slab in our DFT code, with a search for lower electronic states, 2 runs (68 to 73 atoms): 33 to 47 s each on 16 vCPUs (AMD EPYC).", "RPBE single point on a slab in our DFT code, with a search for lower electronic states, 2 runs (68 to 73 atoms): 34 to 120 s each on 16 vCPUs (AMD EPYC, Intel Xeon).", "rev-vdW-DF2 force constants of an adsorbate by finite differences in our DFT code (73 atoms): 429 s on 16 vCPUs (AMD EPYC)."]}